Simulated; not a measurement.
{"material": "Mo₀.₇₅W₀.₂₅Te₂ on PtTeS", "family": "stacked monolayers of transition-metal dichalcogenides", "design": {"first": "PtTeS", "second": "Mo0.75W0.25Te2"}, "what": "The band offsets of one monolayer on another. The barrier for an electron is the second sheet's conduction edge less the first's, and for a hole the first's valence edge less the second's. Where a sheet's two faces are of different elements, the one named last faces the other sheet. A polar sheet's free structure may be given either way up. No sheet's stability was tested. Structures are Cartesian, in Å.", "method": "Each free sheet is relaxed in r²SCAN+rVV10 within its structure type, after a rough relaxation in PBEsol. Its band edges against the vacuum are HSE06's, with r²SCAN's shift by spin–orbit coupling. A slightly strained common cell, relaxed in r²SCAN+rVV10, adds the dipole that joining makes. It stands for a twisted or incommensurate stack, on which the spacing and binding depend. The sheets' mixing of states and screening of each other are left out, as are excitons, and an alloy is one ordered cell. All is in VASP, without spin polarisation.", "check_against_measurements": {"summary": "Five measured barriers for electrons, all between dichalcogenides of Mo, W or Pt, were missed by 0.07 eV on average, and the difference between two that share a sheet by 0.13 eV, against 0.29 for predicting no change. Three are differences of excitons' energies that neglect their binding, so are probably too small (Baranowski 2017, Catanzaro 2023, Zhao 2024), one is converted from a valence offset (Li 2021, with Goryca 2019's gaps), and the only one from tunnelling spectra was missed by 0.26 eV (Zhang 2025). No polar sheet, no sheet of Zr, Hf or Pd, and no gap or binding energy was checked.", "properties": {"barrier for electrons": {"bar": "missed, with only five measured junctions and four independent changes, where it asks for six of each (their error in a change was 0.13 eV, against 0.29 for predicting none)", "least_change_taken_as_resolved": "0.3 eV"}}, "failed": {"barrier for holes": "an error in a change of 1.12 eV, against a bar of 0.35 and 1.07 for predicting no change, mostly through three doubtful measurements among nine"}}, "warnings": ["The telluride alloy is in its prismatic form. Grown crystals with over about 8% of W are distorted semimetals instead (Rhodes et al., arXiv:1610.02480)."], "caution": "Some of these results are doubtful; see the notes after them.", "first": {"name": "PtTeS", "formula": "PtTeS", "structure_type": "octahedra, like CdI₂", "edges_against_the_facing_vacuum_eV": {"r2SCAN": {"valence": -6.576, "conduction": -5.498}, "HSE06": {"valence": -6.78, "conduction": -5.339}, "HSE06_with_spin_orbit_shift": {"valence": -6.597, "conduction": -5.367}}, "edges_in_this_cell's_zone": ["Γ", "K"], "gap_eV": 1.23, "least_direct_gap_eV": 1.786, "vacuum_rise_from_far_to_facing_side_eV": 1.621, "before_relaxing": {"symbols": ["S", "Pt", "Te"], "cell": [[3.4463, 0.0, 0.0], [-1.72315, 2.984583, 0.0], [0.0, 0.0, 17.243592]], "positions": [[-0.0, 1.989722, 7.0], [0.0, 0.0, 8.359818], [1.72315, 0.994861, 10.243592]]}, "relaxed": {"symbols": ["S", "Pt", "Te"], "cell": [[3.755893, 0.0, 0.0], [-1.877947, 3.252699, 0.0], [0.0, 0.0, 16.6527]], "positions": [[-0.0, 2.168466, 7.0], [-0.0, 0.0, 8.208981], [1.877947, 1.084233, 9.6527]]}}, "second": {"name": "Mo0.75W0.25Te2", "formula": "Mo3WTe8", "structure_type": "trigonal prisms, with the metals ordered in a 2×2 cell", "edges_against_the_facing_vacuum_eV": {"r2SCAN": {"valence": -4.986, "conduction": -3.826}, "HSE06": {"valence": -5.167, "conduction": -3.675}, "HSE06_with_spin_orbit_shift": {"valence": -5.002, "conduction": -3.675}}, "edges_in_this_cell's_zone": ["K", "K"], "gap_eV": 1.328, "least_direct_gap_eV": 1.328, "vacuum_rise_from_far_to_facing_side_eV": 0.0, "before_relaxing": {"symbols": ["Te", "Mo", "Te", "Te", "Mo", "Te", "Te", "Mo", "Te", "Te", "W", "Te"], "cell": [[7.1788, 0.0, 0.0], [-3.5894, 6.217023, 0.0], [0.0, 0.0, 17.58497]], "positions": [[0.0, 2.072341, 7.0], [0.0, 0.0, 8.792485], [0.0, 2.072341, 10.58497], [-1.7947, 5.180853, 7.0], [-1.7947, 3.108512, 8.792485], [-1.7947, 5.180853, 10.58497], [3.5894, 2.072341, 7.0], [3.5894, 0.0, 8.792485], [3.5894, 2.072341, 10.58497], [1.7947, 5.180853, 7.0], [1.7947, 3.108512, 8.792485], [1.7947, 5.180853, 10.58497]]}, "relaxed": {"symbols": ["Te", "Mo", "Te", "Te", "Mo", "Te", "Te", "Mo", "Te", "Te", "W", "Te"], "cell": [[7.085791, 0.0, 0.0], [-3.542896, 6.136475, 0.0], [0.0, 0.0, 17.594649]], "positions": [[-0.000804, 2.045028, 7.001864], [-3.540286, 6.134969, 8.797324], [-0.000804, 2.045028, 10.592785], [-1.771448, 5.113729, 7.0], [-1.771448, 3.071251, 8.797324], [-1.771448, 5.113729, 10.594649], [3.543699, 2.045028, 7.001864], [-0.00261, 6.134969, 8.797324], [3.543699, 2.045028, 10.592785], [1.771448, 5.114657, 7.001864], [1.771448, 3.068238, 8.797324], [1.771448, 5.114657, 10.592785]]}}, "alignment": "type III by the free sheets, with the conduction edge of PtTeS 0.37 eV below the valence edge of Mo₀.₇₅W₀.₂₅Te₂. The dipole would part those edges by 0.24 eV, but it includes electrons that cross between the sheets, which can't open a gap", "barriers_from_first_into_second_eV": {"electron": 1.086, "hole": -0.988}, "stack": {"principal_strains": [[0.0235, 0.0235], [-0.022, -0.022]], "spacing_A": 3.444, "rigid_binding_meV_per_A2": 18.03, "rise_of_second_sheet_by_the_dipole_eV": -0.607, "before_relaxing": {"symbols": ["S", "Pt", "Te", "S", "Pt", "Te", "S", "Pt", "Te", "S", "Pt", "Te", "S", "Pt", "Te", "S", "Pt", "Te", "S", "Pt", "Te", "S", "Pt", "Te", "S", "Pt", "Te", "S", "Pt", "Te", "S", "Pt", "Te", "S", "Pt", "Te", "S", "Pt", "Te", "Te", "Mo", "Te", "Te", "Mo", "Te", "Te", "Mo", "Te", "Te", "W", "Te", "Te", "Mo", "Te", "Te", "Mo", "Te", "Te", "Mo", "Te", "Te", "W", "Te", "Te", "Mo", "Te", "Te", "Mo", "Te", "Te", "Mo", "Te", "Te", "W", "Te", "Te", "Mo", "Te", "Te", "Mo", "Te", "Te", "Mo", "Te", "Te", "W", "Te"], "cell": [[13.860399, 0.0, 0.0], [-6.9302, 12.003456, 0.0], [0.0, 0.0, 23.739349]], "positions": [[-1.599277, 9.541208, 9.6527], [-3.198554, 11.080113, 8.443719], [-3.731646, 8.925646, 7.0], [2.132369, 8.617866, 9.6527], [0.533092, 10.156771, 8.443719], [-1e-06, 8.002304, 7.0], [5.864015, 7.694523, 9.6527], [4.264738, 9.233428, 8.443719], [3.731645, 7.078961, 7.0], [9.59566, 6.77118, 9.6527], [7.996384, 8.310085, 8.443719], [7.463291, 6.155618, 7.0], [-0.533093, 5.847837, 9.6527], [-2.132369, 7.386742, 8.443719], [-2.665462, 5.232275, 7.0], [3.198553, 4.924495, 9.6527], [1.599277, 6.463399, 8.443719], [1.066184, 4.308932, 7.0], [6.930199, 4.001152, 9.6527], [5.330923, 5.540057, 8.443719], [4.79783, 3.38559, 7.0], [10.661845, 3.077809, 9.6527], [9.062568, 4.616714, 8.443719], [8.529476, 2.462247, 7.0], [0.533092, 2.154466, 9.6527], [-1.066185, 3.693371, 8.443719], [12.261122, 1.538904, 7.0], [4.264738, 1.231123, 9.6527], [2.665461, 2.770028, 8.443719], [2.132369, 0.615561, 7.0], [7.996384, 0.307781, 9.6527], [6.397107, 1.846686, 8.443719], [-1.066185, 11.695675, 7.0], [4.79783, 11.387894, 9.6527], [10.128753, 0.923343, 8.443719], [2.665461, 10.772332, 7.0], [-5.330923, 10.464551, 9.6527], [0.0, 0.0, 8.443719], [6.397107, 9.848989, 7.0], [-1.42255, 5.172348, 16.737485], [3.772548, 6.170254, 14.942025], [-1.42255, 5.172348, 13.146564], [2.04255, 5.17144, 16.739349], [0.312552, 6.170254, 14.942025], [2.04255, 5.17144, 13.1447], [10.704513, 2.170122, 16.737485], [2.04255, 3.173811, 14.942025], [10.704513, 2.170122, 13.146564], [0.310786, 2.170122, 16.737485], [-1.42255, 3.170863, 14.942025], [0.310786, 2.170122, 13.146564], [5.50765, 5.172348, 16.737485], [10.702747, 6.170254, 14.942025], [5.50765, 5.172348, 13.146564], [8.972749, 5.17144, 16.739349], [7.242752, 6.170254, 14.942025], [8.972749, 5.17144, 13.1447], [3.774314, 2.170122, 16.737485], [8.97275, 3.173811, 14.942025], [3.774314, 2.170122, 13.146564], [7.240985, 2.170122, 16.737485], [5.50765, 3.170863, 14.942025], [7.240985, 2.170122, 13.146564], [-4.887649, 11.174076, 16.737485], [0.307448, 12.171982, 14.942025], [-4.887649, 11.174076, 13.146564], [-1.42255, 11.173168, 16.739349], [-3.152547, 12.171982, 14.942025], [-1.42255, 11.173168, 13.1447], [7.239414, 8.17185, 16.737485], [-1.422549, 9.175539, 14.942025], [7.239414, 8.17185, 13.146564], [-3.154314, 8.17185, 16.737485], [-4.887649, 9.172591, 14.942025], [-3.154314, 8.17185, 13.146564], [2.04255, 11.174076, 16.737485], [7.237647, 12.171982, 14.942025], [2.04255, 11.174076, 13.146564], [5.507649, 11.173168, 16.739349], [3.777652, 12.171982, 14.942025], [5.507649, 11.173168, 13.1447], [0.309214, 8.17185, 16.737485], [5.50765, 9.175539, 14.942025], [0.309214, 8.17185, 13.146564], [3.775885, 8.17185, 16.737485], [2.04255, 9.172591, 14.942025], [3.775885, 8.17185, 13.146564]]}, "relaxed": {"symbols": ["S", "Pt", "Te", "S", "Pt", "Te", "S", "Pt", "Te", "S", "Pt", "Te", "S", "Pt", "Te", "S", "Pt", "Te", "S", "Pt", "Te", "S", "Pt", "Te", "S", "Pt", "Te", "S", "Pt", "Te", "S", "Pt", "Te", "S", "Pt", "Te", "S", "Pt", "Te", "Te", "Mo", "Te", "Te", "Mo", "Te", "Te", "Mo", "Te", "Te", "W", "Te", "Te", "Mo", "Te", "Te", "Mo", "Te", "Te", "Mo", "Te", "Te", "W", "Te", "Te", "Mo", "Te", "Te", "Mo", "Te", "Te", "Mo", "Te", "Te", "W", "Te", "Te", "Mo", "Te", "Te", "Mo", "Te", "Te", "Mo", "Te", "Te", "W", "Te"], "cell": [[13.860399, 0.0, 0.0], [-6.9302, 12.003456, 0.0], [0.0, 0.0, 23.673751]], "positions": [[-1.597734, 9.53395, 9.576784], [-3.197571, 11.07516, 8.399526], [-3.733934, 8.921078, 7.007033], [2.129612, 8.6207, 9.57663], [0.533868, 10.155585, 8.402675], [0.00105, 8.002755, 7.009834], [5.856368, 7.691814, 9.571722], [4.259422, 9.232909, 8.399006], [3.73418, 7.079374, 7.005807], [9.594056, 6.771537, 9.573222], [7.992902, 8.308432, 8.39524], [7.462985, 6.153876, 7.0], [-0.522256, 5.856961, 9.568844], [-2.132245, 7.390697, 8.400125], [-2.666615, 5.235074, 7.006922], [3.212036, 4.922956, 9.567656], [1.599148, 6.464184, 8.399637], [1.071154, 4.310682, 7.009175], [6.931237, 4.002661, 9.575533], [5.332147, 5.540261, 8.395322], [4.801856, 3.387772, 7.00299], [10.660909, 3.09323, 9.562207], [9.062768, 4.618081, 8.394902], [8.52492, 2.466381, 7.003658], [0.540897, 2.151889, 9.548972], [-1.064227, 3.697367, 8.395227], [12.257671, 1.541783, 7.008567], [4.269488, 1.217415, 9.56557], [2.670361, 2.767229, 8.394132], [2.135134, 0.612156, 7.008634], [7.989108, 0.312582, 9.573361], [6.397033, 1.845434, 8.397079], [-1.067038, 11.693989, 7.009728], [4.782823, 11.395113, 9.558928], [10.125354, 0.926187, 8.396598], [2.663032, 10.774403, 7.009608], [-5.341511, 10.450078, 9.560518], [-0.002025, -0.001751, 8.3895], [6.393715, 9.843334, 7.005589], [-1.42622, 5.178125, 16.666734], [3.769804, 6.170091, 14.834359], [-1.433202, 5.166539, 13.016346], [2.041226, 5.176704, 16.668218], [0.305571, 6.172239, 14.839426], [2.028108, 5.173111, 13.012144], [10.698301, 2.166677, 16.667977], [2.041039, 3.179967, 14.849436], [10.705233, 2.154394, 13.02248], [0.312539, 2.170914, 16.673751], [-1.428118, 3.170665, 14.85125], [0.307337, 2.169037, 13.038011], [5.508103, 5.176107, 16.659762], [-3.162772, 6.172067, 14.835977], [5.503982, 5.176917, 13.0017], [8.971013, 5.171253, 16.663168], [7.243517, 6.169438, 14.831513], [8.971891, 5.165681, 13.000982], [3.776703, 2.172683, 16.666275], [8.970937, 3.171663, 14.836519], [3.76614, 2.180714, 13.018299], [7.242582, 2.168047, 16.66139], [5.51104, 3.174397, 14.8347], [7.243061, 2.166248, 13.003436], [-4.881591, 11.175169, 16.669417], [7.240472, 0.167042, 14.834327], [-4.879955, 11.18951, 13.02406], [-1.418853, 11.172886, 16.665515], [3.78472, 0.174232, 14.843418], [-1.420535, 11.180078, 13.002033], [7.241028, 8.168808, 16.661847], [-1.421898, 9.179061, 14.833732], [7.247657, 8.175488, 13.008321], [-3.150044, 8.171519, 16.662265], [-4.881876, 9.175471, 14.838708], [-3.150667, 8.175357, 13.003882], [2.040584, 11.172066, 16.663282], [0.311277, 0.167135, 14.85513], [2.049638, 11.168461, 13.006888], [5.507685, 11.168242, 16.672816], [10.709451, 0.160081, 14.845748], [5.521029, 11.16946, 13.025019], [0.306669, 8.172859, 16.661427], [5.510642, 9.170213, 14.8404], [0.303606, 8.169668, 13.002115], [3.77689, 8.16909, 16.662285], [2.042879, 9.168279, 14.833813], [3.780677, 8.169119, 13.004756]]}}, "notes_on_the_results": {"warnings": ["Whatever its alignment is said to be, the junction has next to no gap, by HSE06's or r²SCAN's edges or at the k-points of the strained stack. Electrons can then cross between the sheets, which the stack's coarse k-mesh counts badly, so the dipole, the barriers and the type of alignment are unreliable."]}, "run_times": ["r²SCAN+rVV10 relaxation of a free sheet in VASP, on 8×8 k-points (3 atoms): 341 s on 16 vCPUs (Intel Xeon).", "r²SCAN and HSE06 bands of a free sheet in VASP, on 12×12 k-points (3 atoms): 122 s on 16 vCPUs (AMD EPYC).", "r²SCAN bands of a free sheet with spin–orbit coupling in VASP, on 24×24 k-points (3 atoms): 206 s on 16 vCPUs (Intel Xeon).", "r²SCAN+rVV10 relaxation of a free sheet in VASP, on 5×5 k-points (12 atoms): 1,678 s on 16 vCPUs (AMD EPYC).", "r²SCAN and HSE06 bands of a free sheet in VASP, on 6×6 k-points (12 atoms): 240 s on 60 vCPUs (AMD EPYC).", "r²SCAN bands of a free sheet with spin–orbit coupling in VASP, on 6×6 k-points (12 atoms): 184 s on 60 vCPUs (Intel Xeon).", "r²SCAN+rVV10 search for the stack's spacing in VASP, on 2×2 k-points (87 atoms): 2,223 s on 60 vCPUs (AMD EPYC).", "r²SCAN+rVV10 relaxation of the stack in VASP, on 2×2 k-points (87 atoms): 2,946 s on 60 vCPUs (AMD EPYC).", "r²SCAN+rVV10 energy and dipole of the stack in VASP, on 2×2 k-points (87 atoms): 1,576 s on 60 vCPUs (AMD EPYC).", "r²SCAN+rVV10 energy and dipole of the stack's lower sheet in VASP, on 2×2 k-points (39 atoms): 281 s on 60 vCPUs (Intel Xeon).", "r²SCAN+rVV10 energy and dipole of the stack's upper sheet in VASP, on 2×2 k-points (48 atoms): 1,192 s on 60 vCPUs (AMD EPYC)."]}